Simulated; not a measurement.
{"formula": "Tl3Mn2Br8", "space_group": "C2/m", "property": "relaxed structure and formation energy", "method": {"name": "r²SCAN+U+rVV10 (U = 1.7 eV on Mn)", "program": "our DFT code", "known_error": "On oxides and halides with a U in our tests, it missed measured formation enthalpies by 0.03 eV per atom and volumes by 2% on average. Its competing phases and elements may have used any of our builds. Put on one zero, their energies agreed within 0.13 meV per atom in nine of ten, but about one magnetic run in fifty ended in another state."}, "notes": ["A learned potential took the relaxation's first steps, and DFT finished it. No distortion of lower symmetry was looked for, except any that an order of spins or orbitals brings, so the crystal may be unstable against one.", "The values with spin–orbit coupling rest on a further run, with no atom moved and the spins started along c. All the others leave it out. In our tests on six compounds, our DFT code and VASP differed by 0.01 eV per atom on average in the coupling's effect on the formation energy.", "The hull is built from a list of measured and predicted phases of these elements, in the same method. Most of those were relaxed by a learned potential and then loosely by DFT, which in a few left the potential's cell as it was.", "The energies of the metals with a U, and of O₂, F₂ and Cl₂, each have a shift that is fitted to measured formation enthalpies.", "The states at the Fermi level are averaged over about 0.1 eV.", "A label such as Tl1 counts that element's sites, in the structure's order.", "The formation energy is relative to hcp Tl, Mn's fitted energy and solid Br₂.", "Our list of phases has no other structure of this formula, so none was compared.", "r²SCAN+U+rVV10 can choose the wrong magnetic order, or give one to a crystal that really has none."], "caution": "Some of these results are doubtful; see the notes after them.", "values": {"formation_energy_eV_per_atom": -0.929, "energy_above_hull_meV_per_atom": 128, "band_gap_eV": 0.0, "states_at_fermi_level_per_eV_per_atom": 0.35, "unenhanced_sommerfeld_coefficient_mJ_per_K2_per_mol_of_atoms": 0.82, "density_g_per_cm3": 5.16, "volume_Å3_per_atom": 33.7, "magnetic_order": "ferromagnetic", "kind_of_order_is_decided_in_this_method": true, "net_moment_μB_per_formula_unit": 9.0, "formation_energy_with_spin_orbit_eV_per_atom": -0.888, "band_gap_with_spin_orbit_eV": 0.0, "states_at_fermi_level_with_spin_orbit_per_eV_per_atom": 0.36, "dimensions_of_bonding": 3, "is_polar": false, "nearest_neighbours_Å": {"Mn–Br": 2.45, "Tl–Br": 3.02}, "neighbours": {"Tl1": "6 Br (4 at 3.36 and 2 at 3.45 Å)", "Tl2": "6 Br at 3.02 to 3.36 Å [2 more Br at 3.92 Å]", "Mn": "4 Br (2 at 2.45 and 2 at 2.46 Å) [MnBr₄ tetrahedron, angles 103 to 124°]", "Br1": "1 Mn at 2.45 Å and 2 Tl at 3.36 and 3.45 Å", "Br2": "1 Mn at 2.45 Å and 1 Tl at 3.02 Å (Mn–Br–Tl 151°)", "Br3": "1 Mn at 2.46 Å and 3 Tl (1 at 3.28, 1 at 3.31 and 1 at 3.36 Å)"}, "lowest_mixture_of_other_formulas": [{"formula": "TlMnBr3", "space_group": "Pnma", "share_of_atoms": 0.769, "formation_energy_eV_per_atom": -1.159, "structure_is_by_analogy": true}, {"formula": "Tl2Br3", "space_group": "C2/c", "share_of_atoms": 0.128, "formation_energy_eV_per_atom": -0.826, "structure_is_from": "the Materials Project"}, {"formula": "TlBr3", "space_group": "C2/m", "share_of_atoms": 0.103, "formation_energy_eV_per_atom": -0.577, "structure_is_by_analogy": true}], "energy_above_that_mixture_meV_per_atom": 128}, "structure": {"cell": {"a": 13.352, "b": 7.569, "c": 9.577, "beta": 115.14}, "sites": [["Tl", "2a", 0, 0, 0], ["Tl", "4i", 0.1659, 0, 0.6001], ["Mn", "4i", 0.3883, 0, 0.2089], ["Br", "4i", 0.2523, 0, 0.3183], ["Br", "4i", 0.3379, 0, 0.931], ["Br", "8j", -0.0037, 0.2336, 0.6993]], "relaxed_in": "r²SCAN+U+rVV10 (U = 1.7 eV on Mn)", "before_relaxation": {"source": "a calculated one from the Alexandria database", "space_group": "C2/m", "cell": {"a": 13.737, "b": 7.808, "c": 9.916, "beta": 115.15}, "sites": [["Tl", "2a", 0, 0, 0], ["Tl", "4i", 0.1711, 0, 0.6081], ["Mn", "4i", 0.3868, 0, 0.2038], ["Br", "4i", 0.2559, 0, 0.3085], ["Br", "4i", 0.345, 0, 0.9417], ["Br", "8j", 0.0132, 0.2323, 0.7114]]}}, "notes_on_the_results": {"notes": ["Through its 6 Br, Tl1 shares faces with 2 Tl, edges with 2 Tl, and corners with 6 Mn. Through its 6 Br, Tl2 shares faces with 2 Tl, an edge with 1 Tl, and corners with 6 Mn. Through its 4 Br, Mn shares corners with 9 Tl.", "Occupations of the d shells' natural orbitals, out of 1 for each spin, with U = 1.7 eV on Mn: Mn, majority 1.00 × 2, 0.99 × 2, 0.94 and minority 0.11, 0.09, 0.08, 0.05, 0.04.", "The electrons with a U may settle in several states, and this is the lowest that a search found in this cell.", "The crystal comes out as a metal with its U, which suits insulators: a U favours moments, and an order of charges or orbitals that would open a gap can be missed."]}, "run_times": {"relaxation_and_ground_state": ["The learned potential PET-OMat, first guess at the structure, which DFT may not use (13 atoms): 9 s on 4 vCPUs (AMD EPYC).", "Our DFT code, r²SCAN+U+rVV10 single point, 4 runs (13 atoms, spin-polarised): from 13 s (15 k-points, light settings) to 28 s (3×3×3 k-mesh) on 4 vCPUs (Intel Xeon), summing to 72 s.", "Our DFT code, r²SCAN+U+rVV10 single point, 16 runs (spin-polarised, light settings): from 8 s (13 atoms, 48 k-points) to 27 s (26 atoms, 24 k-points) on 16 vCPUs, summing to 3.7 min.", "Our DFT code, r²SCAN+U+rVV10 search for the lowest filling of the orbitals, 2 runs (13 atoms, 9 k-points, spin-polarised, light settings): 28 to 69 s each on 4 vCPUs (Intel Xeon).", "Our DFT code, r²SCAN+U+rVV10 relaxation, 5 runs (spin-polarised): from 46 s (13 atoms, 245 k-points, 4 steps) to 4.8 min (52 atoms, 60 k-points, 5 steps) on 16 vCPUs (Intel Xeon), summing to 9.0 min.", "Our DFT code, r²SCAN+U+rVV10 single point with band energies, 2 runs (13 atoms, 240 k-points, spin-polarised): 28 s (bands at 18 k-points) and 43 s (bands at 154 k-points) on 16 vCPUs (Intel Xeon).", "Our DFT code, r²SCAN+U+rVV10 single point with density of states (13 atoms, 48 k-points, 384-point k-mesh for the density of states, spin-polarised): 17 s on 16 vCPUs (AMD EPYC).", "Our DFT code, r²SCAN+U+rVV10+SOC single point with density of states (13 atoms, 48 k-points, 384-point k-mesh for the density of states): 48 s on 16 vCPUs (AMD EPYC).", "Together these used 4.2 vCPU-hours."]}}